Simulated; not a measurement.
{"formula": "La2Pt8Si", "space_group": "Amm2", "property": "optical response and colour of a metal", "method": {"name": "r²SCAN", "program": "dft", "known_error": "In our tests on 21 metals, its reflectance near 633 nm missed the measured one by 4 percentage points in the median, but by 19 to 28 in copper, TiN and AuAl₂, and in an earlier test by 38 in VN."}, "notes": ["The spectrum is that of independent particles, without local fields or spin–orbit coupling. The free electrons' damping isn't calculated, but taken as 0.1 eV. The transitions between bands are smeared by 0.1 eV, and their lifetimes, which would smooth peaks and dips, are left out.", "A reflectance is a flat surface's at normal incidence, and the colour is that of its mirror reflection in daylight. They and ε are means over polarisations. The film is free-standing and has that mean ε, and the sunlight is AM1.5G. The sphere is far smaller than the wavelength, and a value for a range is a mean over photon energy.", "r²SCAN misplaces the f levels of La, so the transitions from or to them are unreliable.", "The lowest plasmon is taken as the first energy at which ε₁ rises through zero with an ε₂ under 2, or under 5 if that zero is sharp. The strongest peak of energy loss can lie far higher. Over 8 eV ε₁ often grazes zero, so the plasmon can be many eV wide, and another zero could have counted. Its energy hasn't been tested against measurement."], "structure": {"cell": {"a": 4.275, "b": 17.73, "c": 5.445}, "sites": [["La", "4d", 0, 0.1234, 0], ["Pt", "2a", 0, 0, 0.4925], ["Pt", "2b", 0.5, 0, 0.8557], ["Pt", "4d", 0, 0.2009, 0.5022], ["Pt", "4e", 0.5, 0.111, 0.4981], ["Pt", "4e", 0.5, 0.2504, 0.2541], ["Si", "2b", 0.5, 0, 0.2728]], "relaxed_in": "r²SCAN", "starting_structure": "a calculated one, made by putting other elements into a structure from the Materials Project or the Crystallography Open Database and relaxing it with the learned potential PET-OMat"}, "values": {"unscreened_plasma_energy_of_free_electrons_eV": 3.88, "least_unscreened_plasma_energy_over_polarisations_eV": 3.11, "polarisation_of_plasmon_and_onset": "along a", "lowest_plasmon_eV": 12.59, "interband_onset_eV": null, "reflectance_percent": {"450 nm": 54, "550 nm": 58, "633 nm": 62, "650 nm": 62}, "permittivity_at_633_nm": {"ε1": -6.0, "ε2": 25}, "interband_ε2": {"0.5 eV": 54, "0.75 eV": 42, "1 eV": 40, "1.25 eV": 39, "1.5 eV": 34, "2 eV": 24, "3 eV": 14, "5 eV": 7.2}, "plasmonic_quality_−ε1/ε2_at_633_nm": 0.24, "colour_CIELAB": {"L*": 81, "a*": 2, "b*": 4, "C*": 5}, "sunlight_absorbed_by_an_opaque_piece_percent": 39, "daylight_through_a_10_nm_film_percent": 21, "width_of_hyperbolic_range_eV": 0.0, "absorption_of_a_small_sphere_in_water_um2_per_um3": {"400 to 700 nm": 15, "700 to 1350 nm": 3.9}, "mean_interband_ε2_from_800_to_2500_nm": 40}, "ground_state": {"method": "r²SCAN", "program": "dft", "energy_above_hull_meV_per_atom": 0, "magnetic_order": "none"}, "notes_on_the_results": {"notes": ["The free electrons' plasma energy is 3.88 eV (4.7 along a, 3.1 along b and 3.7 along c). The plasmon is given for light polarised along a, where the crystal conducts best. That polarisation's ε₁ first rises through zero at 6.61 eV, but with an ε₂ of 4.5 that is too damped to count as a plasmon. With such a loss a zero counts only if its width is under a fifth of its energy, and this one's width is 6.31 eV. The lowest zero that is sharp, or has little loss, is the plasmon at 12.59 eV.", "For light polarised along a, the ε₂ of the transitions between bands is already over 1 at 0.3 eV, the lowest energy that is looked at, so no onset is given. A clear window, in which it stays under 1 just above the plasmon, is looked for only where the plasmon lies under 5 eV.", "At 633 nm, depending on the polarisation, it reflects 64% along a, 65% along b and 57% along c, a contrast of 8 points.", "The absorption of a small sphere of it in water has no strong, clear peak between 0.5 and 5 eV, but rises to 71 μm² per μm³ by 5 eV. The sphere's plasmon needs ε₁ near −3.5 and a small ε₂.", "From 0.55 eV to 1.72 eV, ε₁ is negative for one polarisation and positive for another, and that is the widest of several such stretches. But to count as hyperbolic it has to be larger in size than ε₂ in both, and no such range is 0.05 eV wide. Within that stretch it comes nearest at 1.28 eV, where ε is −8.7 + 42i along a, 6.3 + 41i along b and 6.9 + 34i along c."]}, "run_times": {"this_property": ["r²SCAN single point with independent-particle optics (11 atoms, 270 k-points, 135-point k-mesh for the optics, 212 bands, k·p interpolation between the k-points): 3.6 min on 4 vCPUs (AMD EPYC)."]}}